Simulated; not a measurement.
{"formula": "Bi2WO6", "space_group": "Pca2_1", "property": "refractive index and optical absorption", "method": {"name": "r²SCAN by independent particles, moved to HSE06's gap, without excitons, local fields, phonons or spin–orbit coupling", "program": "dft", "known_error": "In our tests on 54 crystals with direct gaps over 1.2 eV, it missed the refractive index measured below the gap by 3% on average, while Abbe numbers were about a quarter too high, and absorption near the edge was often only half the measured."}, "notes": ["If p, d or f levels of Bi and W form a band edge, spin–orbit coupling mixes them, which can brighten a weak or forbidden transition, though not one that parity forbids, and can shrink the spread between polarisations.", "The onsets share the error of HSE06's gap. In our tests on 25 oxides of early transition metals to which it gave 2 to 4 eV, HSE06 missed the measured gap, mostly an edge of absorption, by 0.4 eV on average, and was usually too wide."], "structure": {"cell": {"a": 5.48, "b": 16.569, "c": 5.5}, "sites": [["Bi", "4a", 0.0228, 0.0768, 0], ["Bi", "4a", 0.0242, 0.5768, 0.4917], ["W", "4a", -0.0042, 0.7503, 0.0297], ["O", "4a", 0.0701, 0.1422, 0.6092], ["O", "4a", 0.0755, 0.643, 0.0977], ["O", "4a", 0.2149, 0.7694, 0.7952], ["O", "4a", 0.2283, 0.2688, 0.8498], ["O", "4a", 0.2356, 1.0003, 0.2863], ["O", "4a", 0.2352, 0.5005, 0.7766]], "relaxed_in": "r²SCAN", "starting_structure": "a measured one from the Crystallography Open Database"}, "values": {"refractive_index_at_long_wavelengths": 2.34, "electronic_permittivity": 5.48, "refractive_index_at_589_nm": 2.43, "refractive_index_at_589_nm_by_polarisation": {"along a": 2.43, "along b": 2.45, "along c": 2.39}, "birefringence_at_long_wavelengths": 0.051, "birefringence_at_589_nm": 0.063, "abbe_number": 22, "onset_of_direct_absorption_at_1_per_μm_eV": 3.99, "onset_above_band_gap_eV": 0.62, "onset_of_direct_absorption_at_10_per_μm_eV": 4.6, "direct_absorption_at_589_nm_per_μm": 0, "efficiency_of_an_ideal_solar_cell_0.5_μm_thick_by_direct_absorption_percent": 0.4}, "ground_state": {"method": "r²SCAN", "program": "dft", "energy_above_hull_meV_per_atom": 0, "magnetic_order": "none"}, "notes_on_the_results": {"notes": ["Every transition is moved up by 0.80 eV, which makes the least direct gap 3.37 eV, as in HSE06. That is also its band gap.", "The transition across r²SCAN's least direct gap, at Γ, is weak: its Kane energy 2|p|²/m is 0.02 eV, as a mean over polarisations (0.00 along a, 0.00 along b and 0.06 along c). That is summed over the 2 transitions within about 0.03 eV of the lowest. The first transition at that point whose mean Kane energy is 1 eV or more lies 1.21 eV higher.", "Direct absorption that is under 1 per μm, but can still matter in a thick piece, begins at the least direct gap of 3.37 eV.", "Some polarisation reaches 1 per μm at 3.79 eV, and at 4.08 eV all of them do, a spread of 0.29 eV. By axis, it is first reached at 3.79 eV along a, 4.08 eV along b and 4.01 eV along c. In between, the strongest absorption falls back to 1.7 per μm, at 3.98 eV.", "Up to 10 eV, the mean ε₂, smoothed, has peaks of 11 at 6.2 eV and 7.1 at 8.5 eV.", "The remaining notes are on the crystal's structure and ground state.", "Without spin–orbit coupling, a wide gap in r²SCAN of an oxide of Bi is typically within about 10% of the measured edge of absorption."]}, "run_times": {"this_property": ["HSE06 single point with band energies (36 atoms, 18 k-points, bands at 1 k-point): 77 s on 16 vCPUs (AMD EPYC).", "r²SCAN single point with independent-particle optics, 2 runs (36 atoms, 32 k-points): 75 s (1 k-point for the optics, 76 empty bands) and 24 min (127 empty bands) on 4 vCPUs (AMD EPYC).", "Together these used 2.0 vCPU-hours."]}}